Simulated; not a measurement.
{"formula": "La2Pd4GaP3", "space_group": "P-4m2", "property": "optical response and colour of a metal", "method": {"name": "r²SCAN", "program": "dft", "known_error": "In our tests on 21 metals, its reflectance near 633 nm missed the measured one by 4 percentage points in the median, but by 19 to 28 in copper, TiN and AuAl₂, and in an earlier test by 38 in VN."}, "notes": ["The spectrum is that of independent particles, without local fields or spin–orbit coupling. The free electrons' damping isn't calculated, but taken as 0.1 eV. The transitions between bands are smeared by 0.1 eV, and their lifetimes, which would smooth peaks and dips, are left out.", "A reflectance is a flat surface's at normal incidence, and the colour is that of its mirror reflection in daylight. They and ε are means over polarisations. The film is free-standing and has that mean ε, and the sunlight is AM1.5G. The sphere is far smaller than the wavelength, and a value for a range is a mean over photon energy. The dip is the lowest clear local minimum from 390 to 750 nm, and its place is only rough.", "r²SCAN misplaces the f levels of La, so the transitions from or to them are unreliable.", "The lowest plasmon is taken as the first energy at which ε₁ rises through zero with an ε₂ under 2, or under 5 if that zero is sharp. The strongest peak of energy loss can lie far higher. Over 8 eV ε₁ often grazes zero, so the plasmon can be many eV wide, and another zero could have counted. Its energy hasn't been tested against measurement."], "structure": {"cell": {"a": 4.254, "c": 10.077}, "sites": [["La", "2g", 0, 0.5, 0.2445], ["Pd", "1a", 0, 0, 0], ["Pd", "1b", 0.5, 0.5, 0], ["Pd", "2g", 0, 0.5, 0.6285], ["Ga", "1c", 0.5, 0.5, 0.5], ["P", "1d", 0, 0, 0.5], ["P", "2g", 0, 0.5, 0.8665]], "relaxed_in": "r²SCAN", "starting_structure": "a calculated one from the Alexandria database"}, "values": {"unscreened_plasma_energy_of_free_electrons_eV": 4.0, "least_unscreened_plasma_energy_over_polarisations_eV": 3.24, "polarisation_of_plasmon_and_onset": "across c", "lowest_plasmon_eV": 13.97, "interband_onset_eV": null, "reflectance_percent": {"450 nm": 41, "550 nm": 38, "633 nm": 48, "650 nm": 50}, "permittivity_at_633_nm": {"ε1": -1.3, "ε2": 13}, "dip_in_reflectance": {"wavelength_nm": 550, "reflectance_percent": 38}, "interband_ε2": {"0.5 eV": 53, "0.75 eV": 33, "1 eV": 22, "1.25 eV": 15, "1.5 eV": 12, "2 eV": 11, "3 eV": 10, "5 eV": 7.5}, "plasmonic_quality_−ε1/ε2_at_633_nm": 0.1, "colour_CIELAB": {"L*": 70, "a*": 4, "b*": -1, "C*": 4}, "sunlight_absorbed_by_an_opaque_piece_percent": 48, "daylight_through_a_10_nm_film_percent": 38, "width_of_hyperbolic_range_eV": 0.0, "absorption_of_a_small_sphere_in_water_um2_per_um3": {"400 to 700 nm": 19, "700 to 1350 nm": 8.5}, "mean_interband_ε2_from_800_to_2500_nm": 25}, "ground_state": {"method": "r²SCAN", "program": "dft", "energy_above_hull_meV_per_atom": 82, "magnetic_order": "none"}, "notes_on_the_results": {"notes": ["The free electrons' plasma energy is 4.00 eV (4.3 across c and 3.2 along c). The plasmon is given for light polarised across c, where the crystal conducts best. That polarisation's ε₁ first rises through zero at 1.51 eV, but with an ε₂ of 13 that is too damped to count as a plasmon. The lowest zero that is sharp, or has little loss, is the plasmon at 13.97 eV.", "Up to 8 eV, the mean ε₂ of the transitions between bands has local peaks of 17 at 1.8 eV and 13 at 2.5 eV. For light polarised across c, the ε₂ of the transitions between bands is already over 1 at 0.3 eV, the lowest energy that is looked at, so no onset is given. A clear window, in which it stays under 1 just above the plasmon, is looked for only where the plasmon lies under 5 eV.", "Between 0.5 and 5 eV, a small sphere of it in water absorbs with its most prominent peak at 2.08 eV, where its cross-section for each volume is 18 μm² per μm³ and ε is 0.32 + 11i for the polarisation that absorbs most. By 5 eV that cross-section has risen further, to 50. The sphere's plasmon needs ε₁ near −3.5 and a small ε₂.", "From 5.59 eV to 6.46 eV, ε₁ is negative for one polarisation and positive for another, and that is the widest of several such stretches. But to count as hyperbolic it has to be larger in size than ε₂ in both, and no such range is 0.05 eV wide. Within that stretch it comes nearest at 6.12 eV, where ε is 1.2 + 7.5i across c and −1.1 + 6.9i along c."]}, "run_times": {"this_property": ["r²SCAN single point with independent-particle optics (10 atoms, 294 k-points, 147-point k-mesh for the optics, 161 bands, k·p interpolation between the k-points): 79 s on 4 vCPUs (AMD EPYC)."]}}